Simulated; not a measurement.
{"formula": "NpCl4", "space_group": "C2/m", "property": "refractive index and optical absorption", "method": {"name": "r²SCAN+rVV10 by independent particles, moved to HSE06's gap, without excitons, local fields, phonons or spin–orbit coupling", "program": "dft", "known_error": "We have no test on magnets, and in our tests on 54 other crystals with direct gaps over 1.2 eV, it missed the refractive index measured below the gap by 3% on average."}, "notes": ["Spin–orbit coupling, which is left out, splits a partly filled f shell, and may change the gap and this spectrum markedly.", "The onsets share the error of HSE06's gap. We have no test on such magnets, and in our tests on four magnetic dioxides of actinides HSE06 missed the measured gap by 0.3 eV on average.", "Coordinates of k are in the reciprocal axes of the conventional cell.", "The remaining notes are on the crystal's structure and ground state.", "A partly filled 5f shell has several states in r²SCAN, and a calculation can end in one that is up to 0.1 eV per atom above the lowest, with another gap and another ranking of the magnetic orders.", "The ground state's moments on neptunium are the spins alone, without the orbital moments that spin–orbit coupling brings. The real moments on neptunium, and their order, may be quite different, or they may vanish.", "r²SCAN puts the filled 5f levels of neptunium too high and the empty ones too low, so the real gap may be much wider than r²SCAN's, as it was by 1.5 to 2 eV in our tests of three dioxides.", "r²SCAN+rVV10 can choose the wrong magnetic order, or give one to a crystal that really has none."], "caution": "Some of these results are doubtful; see the notes after them.", "values": {"refractive_index_at_long_wavelengths": 1.97, "electronic_permittivity": 3.87, "refractive_index_at_589_nm": 2.04, "refractive_index_at_589_nm_by_polarisation": {"at 40° from c": 1.94, "along b": 2.04, "at 25° from a": 2.13}, "birefringence_at_long_wavelengths": 0.159, "birefringence_at_589_nm": 0.193, "abbe_number": 14, "onset_of_direct_absorption_at_1_per_μm_eV": 2.9, "onset_above_band_gap_eV": 0.14, "onset_of_direct_absorption_at_10_per_μm_eV": 4.36, "direct_absorption_at_589_nm_per_μm": 0, "efficiency_of_an_ideal_solar_cell_0.5_μm_thick_by_direct_absorption_percent": 5.5}, "structure": {"cell": {"a": 10.815, "b": 8.303, "c": 6.18, "beta": 105.73}, "sites": [["Np", "4i", 0.2016, 0, 0.4606], ["Cl", "4i", 0.069, 0, 0.768], ["Cl", "4i", 0.3638, 0, 0.2437], ["Cl", "8j", 0.1439, 0.2929, 0.2567]], "relaxed_in": "r²SCAN+rVV10", "starting_structure": "a guess, made by putting other elements into another crystal's structure, and relaxing or resizing it with learned potentials"}, "ground_state": {"method": "r²SCAN+rVV10", "program": "dft", "energy_above_hull_meV_per_atom": 9, "magnetic_order": "ferromagnetic", "kind_of_order_is_decided_in_this_method": false}, "notes_on_the_results": {"notes": ["Every transition is moved up by 1.60 eV, which makes the least direct gap 2.85 eV, as in HSE06. The band gap in HSE06 is 2.76 eV, and without phonons nothing is absorbed between the two.", "The transition across r²SCAN+rVV10's least direct gap, at the zone-boundary point k = (1, 0, −0.5), is forbidden or nearly so: its Kane energy 2|p|²/m is under 0.01 eV. No transition at that point up to 3.0 eV higher has a mean Kane energy of 1 eV.", "Some polarisation reaches 1 per μm at 2.87 eV, and at 3.00 eV all of them do, a spread of 0.14 eV. The first polarisation lies along b and the last nearly perpendicular to the ab plane, 90° apart.", "Up to 10 eV, the mean ε₂, smoothed by 0.1 eV, has peaks of 0.84 at 3.4 eV, 2.9 at 6.4 eV and 2.7 at 8.7 eV.", "Sunlight (AM1.5G) offers 3.5 mA/cm² above the band gap of 2.76 eV, of which a film 500 nm thick on a mirror, with no reflection at its front, absorbs 2.4 by direct transitions. With only the radiative loss of a perfect absorber with that gap, a film's efficiency would be 5.5%. That is as uncertain as the absorption near the edge.", "The shift exceeds the gap that it corrects, so the strength of the absorption near the edge is uncertain. Where that absorption is strong, the index is uncertain too, even at long wavelengths. In a magnet one shift for all transitions is crude, and those within an ion's own shell, which colour many such crystals, are missing. Local fields would lower the index and the absorption most for light polarised perpendicular to its layers. In our tests on four layered semiconductors, that index less the one within the layers was 0.2 to 0.6 too high, so a large birefringence may be half the real one, and a small one many times too small or of the wrong sign. With Np, spin–orbit coupling could lower the edge by anything from almost nothing to about 1.2 eV, and no value from this spectrum is corrected for that. If p, d or f levels of Np form a band edge, spin–orbit coupling mixes them, which can brighten a weak or forbidden transition, though not one that parity forbids, and can shrink the spread between polarisations. r²SCAN+rVV10 misplaces the f levels of Np, so the transitions from or to them are unreliable.", "The remaining notes are on the crystal's structure and ground state.", "The crystal's relaxation moved far from the starting structure.", "The crystal lies 9 meV per atom above another structure of this formula, one built by analogy with a form of ThCl₄, in space group I4_1/a.", "The magnetic order is undecided, since the lowest states are too close to rank with confidence."]}, "run_times": {"this_property": ["HSE06 single point with band energies, 2 runs (10 atoms, 36 k-points, bands at 5 k-points, spin-polarised): 3.7 to 5.1 min each on 16 vCPUs (Intel Xeon).", "PBEsol+U single point, 2 runs (10 atoms, 12 k-points, spin-polarised): 22 to 32 s each on 4 vCPUs (Intel Xeon).", "PBEsol+U search for the lowest filling of the orbitals (10 atoms, 12 k-points, spin-polarised, light settings): 76 s on 4 vCPUs (Intel Xeon).", "r²SCAN+rVV10 single point with independent-particle optics, 2 runs (10 atoms, 192 k-points, spin-polarised): 80 s (1 k-point for the optics, 40 empty bands) and 11 min (73 empty bands, k·p interpolation between the k-points) on 16 vCPUs (Intel Xeon).", "Together these used 5.8 vCPU-hours."]}}